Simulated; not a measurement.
{"formula": "Bi2ZnB2O7", "space_group": "Pba2", "property": "the elastic constants, and the bulk, shear and Young's moduli", "method": {"name": "small strains, starting from the crystal as relaxed in r²SCAN+D4", "program": "our DFT code", "run_in": "r²SCAN+D4", "as_run": ["Our DFT code strained the relaxed crystal, in r²SCAN+D4."], "in_general": "The cell is strained slightly along each independent direction, its atoms are relaxed, and the elastic constants are read from the stresses, in the ground state's own method and magnetic order. The moduli are Hill's means for a dense polycrystal at 0 K. They say how a perfect crystal gives at first, and nothing of when it yields or breaks. Our DFT code, VASP or ABINIT gives the forces and stresses, and our own scripts fit the constants to them. Outside our DFT code they also relax the atoms, and they correct VASP's stress for its cutoff."}, "notes": ["Our DFT code strained the relaxed crystal, in r²SCAN+D4."], "structure": {"cell": {"a": 10.798, "b": 10.954, "c": 4.896}, "sites": [["Bi", "4c", 0.0146, 0.1865, 0], ["Bi", "4c", 0.1798, 0.5312, -0.0024], ["Zn", "4c", 0.2406, 0.2588, 0.5095], ["B", "4c", 0.0151, 0.6273, 0.4557], ["B", "4c", 0.1161, 0.9798, 0.4963], ["O", "2a", 0, 0, 0.6212], ["O", "2b", 0, 0.5, 0.3652], ["O", "4c", 0.0212, 0.641, 0.7518], ["O", "4c", 0.0859, 0.2974, 0.3316], ["O", "4c", 0.1309, 0.6722, 0.3134], ["O", "4c", 0.1345, 0.022, 0.2401], ["O", "4c", 0.1984, 0.9153, 0.6452], ["O", "4c", 0.1998, 0.1742, 0.8429]], "relaxed_in": "r²SCAN+D4", "starting_structure": "a measured one from the Crystallography Open Database"}, "values": {"bulk_modulus_in_GPa": 107, "shear_modulus_in_GPa": 50, "Young's_modulus_in_GPa": 130}, "notes_on_the_results": {"notes": ["Elastic constants in GPa (atoms relaxed under strains of about 1%, x along a and y in the plane of a and b): C₁₁ = 178, C₁₂ = 69.9, C₁₃ = 75.8, C₂₂ = 138, C₂₃ = 92.4, C₃₃ = 184, C₄₄ = 61.2, C₅₅ = 59.4, C₆₆ = 49.1.", "A polycrystal, by Hill's mean: bulk modulus 107 GPa, shear modulus 50.0 GPa, Young's modulus 130 GPa, Poisson's ratio 0.30.", "A scan of these strained cells with the program dftd4 found no sharp step in D4."]}, "run_times": {"this_calculation": ["Our DFT code, r²SCAN+D4 relaxation in a fixed cell for the elastic constants, 7 runs (48 atoms, 32 k-points): from 1.7 min (3 steps) to 8.7 min (12 steps) on 16 vCPUs, summing to 39 min.", "dftd4, D4 dispersion coefficients under strain (48 atoms): 3 s on 4 vCPUs (AMD EPYC).", "Together these used 10 vCPU-hours."]}}